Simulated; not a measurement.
{"formula": "LaSc3Te6", "space_group": "P2_1/m", "property": "effective masses", "method": {"name": "r²SCAN+rVV10 without spin–orbit coupling or phonons, as the bare bands' conductivity masses, averaged over each edge's carriers at 300 K", "program": "The DFT code and BoltzTraP2 26.3.1", "known_error": "In our tests against HSE06 with spin–orbit coupling, r²SCAN's mean masses were 8% off for the electrons of 12 semiconductors and 13% off for the holes of nine, which were mostly too light."}, "notes": ["A carrier's mass is the harmonic mean over directions.", "The distance to the next band is the least at one k-point, among the states within 0.1 eV of the edge.", "Spin–orbit coupling on its heavy atoms can change the masses markedly.", "Coordinates of k are in the reciprocal axes of the conventional cell.", "The remaining notes are on the crystal's structure and ground state.", "The ground state's band edges weren't searched for again with spin–orbit coupling, so its gap with that may be too wide. The ground state's two gaps alone don't show whether spin–orbit coupling has inverted the bands."], "caution": "Some of these results are doubtful; see the notes after them.", "structure": {"cell": {"a": 12.098, "b": 4.25, "c": 12.357, "beta": 109.42}, "sites": [["La", "2e", 0.0519, 0.25, 0.2021], ["Sc", "2e", 0.1568, 0.25, 0.5864], ["Sc", "2e", 0.4434, 0.25, 0.3394], ["Sc", "2e", 0.68, 0.25, 0.001], ["Te", "2e", 0.1259, 0.25, 0.9681], ["Te", "2e", 0.3885, 0.25, 0.5574], ["Te", "2e", 0.4799, 0.25, 0.116], ["Te", "2e", 0.7264, 0.25, 0.77], ["Te", "2e", 0.7962, 0.25, 0.2514], ["Te", "2e", 0.9162, 0.25, 0.5868]], "relaxed_in": "r²SCAN+rVV10", "starting_structure": "a calculated one from the Alexandria database"}, "values": {"electron_mass_mₑ": 0.86, "electron_masses_by_direction_mₑ": {"along b": 0.5, "at 2° from a": 1.3, "at 2° from the normal to the ab plane": 1.4}, "electron_density_of_states_mass_mₑ": 1.2, "effective_density_of_conduction_states_at_300_K_per_cm3": 3.5e+19, "conduction_bottom_at": "near k = (0.18, 0, −0.12)", "distance_to_the_next_conduction_band_eV": 0.2, "hole_mass_mₑ": 0.47, "hole_masses_by_direction_mₑ": {"at 11° from [10−1]": 0.23, "along b": 0.87, "at 12° from [101]": 1.1}, "hole_density_of_states_mass_mₑ": 0.81, "effective_density_of_valence_states_at_300_K_per_cm3": 1.8e+19, "valence_top_at": "Γ", "distance_to_the_next_valence_band_eV": 0.33}, "ground_state": {"method": "r²SCAN+rVV10", "program": "dft", "energy_above_hull_meV_per_atom": 32, "magnetic_order": "none"}, "notes_on_the_results": {"notes": ["HSE06 puts the conduction bottom at Γ, so the electrons' masses may differ from these.", "Spin–orbit coupling may invert these bands, which would make these masses false.", "The remaining notes are on the crystal's structure and ground state.", "In r²SCAN+rVV10, a gap as narrow as this crystal's is often half the real one, or less."]}, "run_times": {"this_property": ["r²SCAN+rVV10 single point with band energies, 7 runs (20 atoms, 48 k-points): from 12 s (bands at 2 k-points) to 73 s (bands at 320 k-points) on 16 vCPUs, summing to 5.4 min.", "BoltzTraP2, band interpolation and Boltzmann transport (20 atoms, 5 bands, 609 irreducible k-points): 9 s on 4 vCPUs (AMD EPYC).", "Together these used 87 vCPU-minutes."]}}